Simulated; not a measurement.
{"formula": "C26H8F2N4S4", "space_group": "P-1", "property": "band gap under pressure", "method": {"name": "r²SCAN+rVV10, from cells of slightly less and more volume with the shape and atoms relaxed, at 0 K", "program": "dft", "known_error": "In our tests of r²SCAN on nine mostly stiff crystals without moments, the gap's dE/d ln V was on average 1.0 eV from the measured one and its dE/dP 7 meV per GPa, though a soft crystal's error per GPa can be many times that."}, "notes": ["Its molecules, chains or layers are only weakly bound to one another, so the modulus, and any slope per GPa, is rough."], "caution": "Some of these results are doubtful; see the notes after them.", "structure": {"cell": {"a": 7.58, "b": 7.754, "c": 9.162, "alpha": 101.77, "beta": 99.61, "gamma": 97.13}, "sites": [["C", "2i", 0.0371, 0.0315, 0.3637], ["C", "2i", 0.0576, 0.5165, 0.3639], ["C", "2i", 0.1154, 0.4419, 0.6139], ["C", "2i", 0.1338, 0.9436, 0.5945], ["C", "2i", 0.1648, 0.4617, 0.4733], ["C", "2i", 0.163, 0.8643, 0.8324], ["C", "2i", 0.17, 0.9746, 0.4563], ["C", "2i", 0.1755, 0.3712, 0.8634], ["C", "2i", 0.2291, 0.3854, 0.725], ["C", "2i", 0.2437, 0.8854, 0.7095], ["C", "2i", 0.2735, 0.8026, 0.9437], ["C", "2i", 0.4015, 0.3375, 0.7144], ["C", "2i", 0.4368, 0.7782, 0.9029], ["H", "2i", 0.1042, 0.5262, 0.2598], ["H", "2i", 0.2374, 0.775, 0.0468], ["H", "2i", 0.2975, 0.9521, 0.4231], ["H", "2i", 0.4504, 0.2658, 0.0343], ["N", "2i", 0.1359, 0.359, 0.9782], ["N", "2i", 0.4576, 0.7067, 0.2834], ["S", "2i", 0.0547, 0.083, 0.1891], ["S", "2i", 0.4571, 0.8293, 0.732], ["F", "2i", 0.3252, 0.4217, 0.4506]], "relaxed_in": "r²SCAN+rVV10", "starting_structure": "a measured one from the Crystallography Open Database"}, "values": {"gap_slope_with_pressure_meV_per_GPa": 12.8, "gap_slope_with_log_volume_eV": -0.19, "least_direct_gap_slope_with_log_volume_eV": -0.19, "hydrostatic_bulk_modulus_GPa": 14.7}, "ground_state": {"method": "r²SCAN+rVV10", "program": "dft", "energy_above_hull_meV_per_atom": 379, "band_gap_eV": 0.45, "magnetic_order": "none"}, "notes_on_the_results": {"notes": ["With 2% less and more volume (steps of 0.02 in ln V), and the shape and atoms relaxed, the pressure changes by +0.32 and −0.27 GPa, which is a bulk modulus of 14.7 GPa. Each 1% of volume changes a by 0.32%, b by 0.35% and c by 0.25%, and the angles too.", "The r²SCAN+rVV10 gap changes by +3 meV when squeezed and by −4 meV when stretched, so dE/d ln V is −0.19 eV and dE/dP is 12.8 meV per GPa.", "The gap stays direct, so the least direct gap has nearly the same slope.", "A slope of under 1 eV in the volume is within the method's error, so even its sign is unsure.", "The remaining notes are on the crystal's structure and ground state.", "Its volume ends 6% smaller than in the measured structure from which it began. The calculation leaves out thermal and zero-point expansion.", "In r²SCAN+rVV10, a gap as narrow as this crystal's is often half the real one, or less."]}, "run_times": {"this_property": ["r²SCAN+rVV10 relaxation in a fixed cell, 11 runs (44 atoms, 96 k-points): from 28 s (2 steps) to 2.5 min (8 steps) on 16 vCPUs, summing to 15 min.", "r²SCAN+rVV10 single point with band energies, 3 runs (44 atoms, 48 k-points, bands at 52 k-points): 16 to 20 s each on 16 vCPUs, summing to 55 s.", "Together these used 4.2 vCPU-hours."]}}